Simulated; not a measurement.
{"material": "amorphous SiO₂/largely crystalline HfO₂ with an oxide layer of 75% Al and 25% Te", "family": "dipole layers between amorphous silica and largely crystalline hafnia", "design": {"dopant": "Al", "codopant": "Te", "share": 25}, "added_cations_1e14_per_cm2": {"Al": 5.44, "Te": 1.81}, "method": "Learned potentials made this structure. NEP89 quenched the two films, and PET-MAD relaxed them, and then, with every mass set to 25 u, melted the middle of the stack at 5000 K, held it at 3200 K for 4.5 ps, cooled it to 1400 K in 9 ps and then to 100 K, and relaxed it. r²SCAN at 500 eV (PAW, Γ point, dipole correction) then relaxed it for up to 12 steps, towards 0.12 eV/Å. Atoms tagged 0 stayed where the potentials put them, and those tagged 2 moved as one body. The undoped stacks' and crystalline oxides' values were calculated beforehand in the DFT code, with the same PAW files. A threshold shift is the vacuum step of a blank, which is the same stack with a layer of HfO₂, less this stack's.", "check_against_measurements": "This method missed its check: for six elements, differences between mean shifts were 0.32 V off, where 0.25 was allowed and predicting no change gives 0.44. That supports a large change's direction, and not its size. The other quantities are unchecked. Measured with Al alone, in other stacks: +40 mV for each 10¹⁴/cm² (Suarez-Segovia et al., IEEE Electron Device Letters), and +0.12 V for 0.56 nm of its oxide (Zheng et al., IEEE Transactions on Electron Devices, 2022). No measured shift was compared for Te.", "limits": "There is no silicon channel, gate metal or fixed charge, and the layer was put at the interface by hand. The potentials have no explicit long-range electrostatics. PET-MAD's energies favour large dipoles more than r²SCAN's do, so it probably exaggerates differences between layers. The slab's free faces can set its gap. The melt's height is fixed by an assumed volume for each oxide, which the added thickness mostly repeats.", "note": "This is one small glass. Its step scatters from glass to glass by 0.6 to 1.2 V, depending on the layer, so only the mean of many is a prediction. A state's shares are as the DFT code divides it among the atoms, and another division would give other shares.", "zero_of_the_shifts": "The blank only adds HfO₂ to HfO₂, which should shift nothing, yet its vacuum step lies 0.26 ± 0.05 V from that of the stack with no layer, for an unknown cause. So the zero of these shifts is unsure by about that much, and those from the blank were mostly more negative than the measured ones. This layer's mean shift is negative from the blank and positive from the stack with no layer, so the calculation doesn't show which way it moves a threshold.", "threshold_shift_of_all_cells_V": {"mean": -0.056, "standard_error": 0.079, "cells": 127, "mean_from_the_stack_with_no_layer": 0.21}, "r2SCAN": {"vacuum_step_hafnia_less_silica_eV": -1.687, "slab_gap_eV": 3.286, "highest_filled_state_shares": {"O": 0.94, "Si": 0.0, "Hf": 0.05, "Al": 0.0, "Te": 0.0}, "lowest_empty_state_shares": {"O": 0.41, "Si": 0.05, "Hf": 0.0, "Al": 0.0, "Te": 0.53}, "threshold_shift_V": -0.237, "largest_force_left_eV_per_angstrom": 0.079, "dopants": {"Al": {"effective_coordination_number": 3.91, "oxygen_bond_angstrom": 1.756, "share_of_its_oxygens_on_Si": 0.38, "share_of_its_oxygens_on_Hf": 0.52}, "Te": {"effective_coordination_number": 3.0, "oxygen_bond_angstrom": 1.88, "share_of_its_oxygens_on_Si": 0.5, "share_of_its_oxygens_on_Hf": 0.33}}, "Si_O_Si_bridges": 42, "oxygens_on_one_Si": 12, "O_O_bonds": 0}, "structure_from_the_learned_potentials": {"cell_angstrom": [10.5, 10.5, 29.0], "elements": "O O O O O Si O Si O O O O Si O Si O Si O Si O O O O Si O Si Si Si O Si O O O Si O Si Si O Si Si O O Si O O Si O Si O O O O O O O Si Si O O O O Si O O O O O O Si O O Si O O O O Hf O Hf Hf Hf Hf O O O O O O O Hf O O O O O O Hf O Hf Hf O O O O O O Hf O O O O Hf O Hf O O O Hf O Hf O O O O Hf O O O O O Hf Hf Hf O O Hf Hf O O Hf O Hf Hf Hf O Al O Al O O O O Al Al Te Al O O Te O O O O Al O", "tags": "111010001010100110011111111010010001111111010010001100111010000001000010112111222221212221211121221211112122112121212222221122122212111112112112111111111111111111111", "positions_angstrom": [[4.028, 1.975, 10.031], [2.612, 7.675, 9.96], [1.232, 5.726, 11.032], [7.817, 4.798, 8.072], [8.21, 1.565, 11.957], [1.522, 1.25, 6.321], [5.402, 3.393, 7.815], [4.64, 0.647, 6.452], [3.642, 9.459, 12.009], [2.52, 8.545, 5.501], [4.004, 4.499, 9.902], [1.077, 5.396, 6.802], [4.403, 0.542, 9.492], [9.558, 6.74, 8.033], [8.636, 4.002, 6.915], [9.315, 1.297, 9.487], [1.909, 7.156, 11.318], [3.071, 0.876, 6.207], [10.462, 2.067, 8.674], [0.712, 8.212, 11.626], [0.023, 3.649, 12.146], [7.48, 6.758, 9.719], [5.816, 9.227, 19.372], [10.325, 5.177, 11.605], [0.396, 1.203, 11.612], [9.705, 8.684, 12.059], [5.31, 0.415, 14.388], [1.106, 8.886, 6.218], [9.948, 5.83, 13.045], [4.436, 5.568, 5.82], [0.708, 10.421, 5.758], [0.822, 2.954, 9.749], [4.964, 9.688, 5.818], [10.241, 6.297, 6.613], [1.336, 2.779, 5.715], [5.293, 9.435, 11.772], [3.983, 3.258, 10.987], [9.226, 9.785, 10.986], [3.196, 7.416, 14.151], [9.332, 0.876, 11.067], [2.549, 2.987, 11.78], [9.357, 5.167, 10.304], [2.011, 4.146, 6.348], [8.502, 7.625, 11.97], [1.316, 8.785, 7.845], [4.153, 4.334, 8.299], [2.315, 8.85, 14.369], [5.995, 3.208, 6.29], [0.04, 7.7, 5.835], [4.352, 5.691, 7.44], [6.782, 5.708, 12.138], [6.323, 7.385, 16.746], [7.597, 3.036, 6.185], [9.241, 5.176, 5.946], [3.018, 10.197, 9.417], [1.029, 2.679, 11.318], [7.162, 6.997, 11.299], [9.753, 3.099, 7.656], [5.899, 8.018, 11.417], [5.626, 4.54, 5.426], [3.855, 8.33, 7.74], [4.02, 8.399, 6.11], [4.667, 7.1, 5.374], [5.421, 1.825, 5.686], [1.115, 1.322, 7.866], [5.495, 10.386, 10.491], [2.792, 3.655, 7.701], [5.012, 0.698, 8.036], [2.661, 8.774, 8.762], [3.067, 4.83, 5.306], [5.095, 4.645, 14.38], [8.626, 5.834, 9.001], [8.236, 9.042, 18.396], [7.458, 0.954, 17.763], [2.243, 2.048, 23.693], [2.216, 7.404, 20.185], [3.971, 8.237, 19.748], [5.522, 1.241, 20.035], [7.493, 8.446, 23.266], [2.241, 5.859, 22.171], [0.493, 8.447, 23.269], [0.493, 3.195, 23.268], [7.493, 6.972, 21.878], [9.852, 5.822, 19.999], [0.492, 9.697, 21.684], [0.964, 1.348, 17.773], [0.493, 1.724, 21.878], [5.744, 7.3, 23.692], [0.493, 4.447, 21.686], [9.695, 5.369, 18.144], [9.241, 9.74, 23.639], [0.565, 9.552, 18.764], [2.131, 1.013, 20.115], [1.365, 5.206, 17.399], [9.242, 2.048, 23.692], [10.133, 3.414, 18.334], [3.993, 8.445, 23.269], [7.492, 1.723, 21.878], [5.623, 0.401, 18.21], [5.742, 5.859, 22.17], [8.632, 1.031, 14.724], [4.338, 1.936, 17.868], [5.649, 6.835, 20.072], [7.705, 8.571, 14.992], [2.242, 7.299, 23.694], [9.194, 8.26, 20.708], [5.742, 0.61, 22.168], [9.242, 7.298, 23.694], [9.606, 9.536, 16.375], [2.309, 3.378, 19.133], [3.99, 4.445, 21.687], [9.305, 0.249, 18.036], [7.492, 9.696, 21.682], [0.304, 7.828, 19.744], [3.991, 9.695, 21.685], [3.49, 9.77, 18.496], [2.24, 9.74, 23.642], [2.242, 0.61, 22.169], [0.493, 6.973, 21.879], [9.243, 0.611, 22.167], [5.742, 2.05, 23.693], [5.742, 4.491, 23.644], [5.505, 4.214, 19.141], [7.763, 6.391, 18.513], [7.492, 3.195, 23.269], [3.993, 1.723, 21.879], [3.704, 0.734, 14.16], [3.992, 6.972, 21.882], [7.49, 4.446, 21.685], [2.24, 4.49, 23.645], [5.703, 5.964, 18.226], [9.243, 5.86, 22.169], [7.407, 8.111, 19.975], [4.338, 5.006, 16.892], [10.253, 7.262, 17.822], [0.614, 2.45, 19.847], [4.234, 2.827, 19.661], [9.242, 4.489, 23.642], [5.207, 3.355, 11.976], [8.46, 7.784, 16.798], [5.743, 9.741, 23.641], [1.351, 3.232, 16.922], [9.344, 4.674, 14.522], [3.993, 3.195, 23.27], [5.91, 10.009, 13.16], [8.958, 9.87, 14.782], [9.576, 1.075, 19.913], [6.157, 4.38, 12.994], [6.051, 1.812, 14.243], [8.85, 5.776, 16.1], [9.961, 9.33, 13.491], [2.925, 3.147, 15.649], [7.732, 1.916, 13.599], [1.954, 0.082, 18.62], [2.383, 10.274, 13.175], [2.847, 6.068, 16.962], [7.732, 3.72, 13.758], [0.063, 3.497, 15.461], [4.777, 3.473, 15.812], [2.594, 6.552, 15.335], [3.856, 6.991, 18.131], [2.848, 6.943, 12.628], [5.491, 10.088, 15.788], [5.971, 8.373, 15.342], [4.752, 7.747, 14.3]]}, "structure_after_r2SCAN": {"cell_angstrom": [10.5, 10.5, 29.0], "elements": "O O O O O Si O Si O O O O Si O Si O Si O Si O O O O Si O Si Si Si O Si O O O Si O Si Si O Si Si O O Si O O Si O Si O O O O O O O Si Si O O O O Si O O O O O O Si O O Si O O O O Hf O Hf Hf Hf Hf O O O O O O O Hf O O O O O O Hf O Hf Hf O O O O O O Hf O O O O Hf O Hf O O O Hf O Hf O O O O Hf O O O O O Hf Hf Hf O O Hf Hf O O Hf O Hf Hf Hf O Al O Al O O O O Al Al Te Al O O Te O O O O Al O", "tags": "111010001010100110011111111010010001111111010010001100111010000001000010112111222221212221211121221211112122112121212222221122122212111112112112111111111111111111111", "positions_angstrom": [[4.007, 1.968, 10.037], [2.627, 7.665, 9.947], [1.268, 5.681, 11.001], [7.817, 4.798, 8.072], [8.223, 1.5, 11.935], [1.522, 1.25, 6.321], [5.402, 3.393, 7.815], [4.64, 0.647, 6.452], [3.619, 9.434, 11.992], [2.52, 8.545, 5.501], [4.007, 4.502, 9.9], [1.077, 5.396, 6.802], [4.391, 0.542, 9.486], [9.558, 6.74, 8.033], [8.636, 4.002, 6.915], [9.328, 1.278, 9.477], [1.94, 7.112, 11.297], [3.071, 0.876, 6.207], [10.462, 2.067, 8.674], [0.738, 8.15, 11.64], [0.018, 3.645, 12.138], [7.492, 6.761, 9.72], [5.857, 9.154, 19.322], [10.349, 5.172, 11.579], [0.418, 1.202, 11.602], [9.733, 8.651, 12.052], [5.321, 0.363, 14.361], [1.106, 8.886, 6.218], [9.976, 5.848, 13.008], [4.436, 5.568, 5.82], [0.708, 10.421, 5.758], [0.819, 2.958, 9.748], [4.964, 9.688, 5.818], [10.241, 6.297, 6.613], [1.336, 2.779, 5.715], [5.268, 9.402, 11.745], [3.983, 3.259, 10.979], [9.315, 9.75, 10.95], [3.235, 7.347, 14.122], [9.367, 0.842, 11.05], [2.552, 3.008, 11.78], [9.371, 5.168, 10.291], [2.011, 4.146, 6.348], [8.481, 7.649, 11.979], [1.316, 8.785, 7.845], [4.153, 4.334, 8.299], [2.36, 8.779, 14.35], [5.995, 3.208, 6.29], [0.04, 7.7, 5.835], [4.352, 5.691, 7.44], [6.803, 5.696, 12.128], [6.378, 7.339, 16.709], [7.597, 3.036, 6.185], [9.241, 5.176, 5.946], [3.005, 10.2, 9.411], [1.038, 2.683, 11.313], [7.162, 6.995, 11.295], [9.753, 3.099, 7.656], [5.874, 7.987, 11.386], [5.626, 4.54, 5.426], [3.855, 8.33, 7.74], [4.02, 8.399, 6.11], [4.667, 7.1, 5.374], [5.421, 1.825, 5.686], [1.115, 1.322, 7.866], [5.476, 10.371, 10.481], [2.792, 3.655, 7.701], [5.012, 0.698, 8.036], [2.661, 8.774, 8.762], [3.067, 4.83, 5.306], [5.125, 4.594, 14.349], [8.626, 5.834, 9.001], [8.304, 8.982, 18.366], [7.49, 0.878, 17.71], [2.288, 2.003, 23.633], [2.257, 7.31, 20.124], [4.008, 8.169, 19.7], [5.565, 1.181, 19.981], [7.538, 8.401, 23.206], [2.287, 5.815, 22.111], [0.538, 8.402, 23.209], [0.538, 3.151, 23.208], [7.538, 6.928, 21.818], [9.887, 5.766, 19.95], [0.537, 9.653, 21.624], [0.997, 1.302, 17.711], [0.539, 1.68, 21.818], [5.789, 7.256, 23.632], [0.538, 4.403, 21.626], [9.731, 5.334, 18.095], [9.286, 9.695, 23.579], [0.601, 9.514, 18.74], [2.182, 0.99, 20.051], [1.401, 5.152, 17.349], [9.287, 2.003, 23.632], [10.173, 3.372, 18.277], [4.039, 8.401, 23.209], [7.537, 1.678, 21.818], [5.657, 0.331, 18.177], [5.787, 5.815, 22.11], [8.674, 1.017, 14.689], [4.346, 1.842, 17.824], [5.688, 6.764, 20.018], [7.731, 8.564, 14.962], [2.288, 7.254, 23.634], [9.236, 8.198, 20.684], [5.787, 0.566, 22.108], [9.288, 7.254, 23.634], [9.655, 9.497, 16.331], [2.335, 3.345, 19.078], [4.036, 4.401, 21.627], [9.347, 0.202, 18.001], [7.537, 9.652, 21.622], [0.345, 7.788, 19.708], [4.036, 9.651, 21.625], [3.505, 9.695, 18.462], [2.285, 9.696, 23.582], [2.287, 0.566, 22.109], [0.538, 6.929, 21.819], [9.288, 0.566, 22.107], [5.788, 2.005, 23.633], [5.787, 4.447, 23.584], [5.503, 4.138, 19.076], [7.8, 6.33, 18.469], [7.538, 3.15, 23.209], [4.038, 1.679, 21.819], [3.713, 0.678, 14.147], [4.037, 6.927, 21.822], [7.536, 4.402, 21.625], [2.285, 4.446, 23.585], [5.744, 5.892, 18.179], [9.288, 5.815, 22.109], [7.455, 8.04, 19.919], [4.373, 4.952, 16.834], [10.303, 7.216, 17.783], [0.65, 2.434, 19.8], [4.244, 2.744, 19.606], [9.287, 4.444, 23.582], [5.223, 3.343, 11.949], [8.509, 7.748, 16.749], [5.788, 9.696, 23.582], [1.357, 3.19, 16.855], [9.372, 4.651, 14.457], [4.038, 3.15, 23.21], [5.9, 9.96, 13.13], [8.982, 9.855, 14.758], [9.607, 1.053, 19.866], [6.186, 4.355, 12.964], [6.073, 1.755, 14.211], [8.898, 5.743, 16.037], [9.996, 9.312, 13.477], [2.956, 3.104, 15.608], [7.75, 1.881, 13.569], [1.987, 0.043, 18.565], [2.387, 10.219, 13.191], [2.883, 6.01, 16.918], [7.757, 3.684, 13.71], [0.09, 3.468, 15.373], [4.795, 3.428, 15.771], [2.628, 6.456, 15.281], [3.906, 6.934, 18.073], [2.897, 6.892, 12.592], [5.504, 10.032, 15.756], [6.004, 8.325, 15.314], [4.788, 7.685, 14.282]]}, "run_times": ["melt and quench of 2 cells with the learned potential PET-MAD, 64 runs (165 atoms): 1,908 to 4,987 s each on 4 vCPUs (AMD EPYC, Intel Xeon).", "r²SCAN relaxation, 128 runs (165 atoms): 108 to 736 s each on 16 vCPUs (AMD EPYC, Intel Xeon).", "HSE06 single point, 4 runs (165 atoms): 373 to 729 s each on 16 vCPUs (AMD EPYC, Intel Xeon)."]}